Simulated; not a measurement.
{"material": "amorphous Si₆₅Al₁₈Ti₁₇ oxide", "family": "silicate glasses and oxynitrides", "design": {"base": "Si", "second": "Al", "second_percent": 18, "third": "Ti", "third_percent": 17, "fourth": null, "fourth_percent": 0, "nitrogen": 0}, "nominal_atomic_percent": {"Al": 6.19, "O": 65.64, "Si": 22.34, "Ti": 5.84}, "method": "One cell of this glass, which learned potentials quenched from the melt and DFT then relaxed. One cell's values scatter about the glass's. Springs kept the hot anions from pairing. So fast a quench leaves more disorder than a real glass has, and the composition may really crystallise or unmix. VASP then calculated the cells in r²SCAN+rVV10 at one k-point, without spin. A cell counts as relaxed if no force is over 0.15 eV/Å. A learned potential proposes how the ions follow a strain or a field, and directions in which it slides are pinned. That can leave one cell's modulus a fifth too high. The moduli are Voigt's averages, an upper bound. Neighbours are counted within 1.32 times the cation's usual distance to its three nearest anions, and their means are over the cations. The mean bond length averages each kind of bond's median. The formation energy is from the elements' crystals and molecules, whose runs had their own cutoff and k-meshes, with no correction. The electrons' responses are plain r²SCAN's. The spectrum is of independent electrons on a finer mesh, with the empty bands raised by HSE06's shift. Tauc's line is fitted where α is 30,000 to 200,000 per cm, and no gap is given where it ends well below the cells' lowest transitions. The index is at 633 nm, from ε∞ in a finite field, with that spectrum's dispersion.", "check_against_measurements": {"summary": "Against measurements on dense films and bulk glasses of oxides and oxynitrides, this method's mean error, and its root-mean-square error in a change, were: density 1% low and 5% (45 cases); Young's modulus 18% low and 21% (29 cases); index 1% high and 3% (34 cases); dielectric constant κ 3% low and 37% (76 cases); Tauc gap 13% low and 23% (31 cases, and 1 with no value). Over amorphous materials of all sorts, they were 1% high and 2% for 50 bond lengths, and 1% high and 13% for 53 coordination numbers. No formation energy or thermal conductivity was compared.", "properties": {"density": {"bar": "met", "least_change_taken_as_resolved": "12%"}, "Young's modulus": {"bar": "missed, with an error in a change of 21% (23% among films), against a bar of 11% and 64% for predicting no change", "least_change_taken_as_resolved": "26%"}, "refractive index": {"bar": "missed, with an error in a change of 4.1% among films, against a bar of 3.5% and 19% for predicting no change", "least_change_taken_as_resolved": "7%"}, "dielectric constant κ": {"bar": "missed, with an error in a change of 37% (45% among films), against a bar of 15% and 90% for predicting no change", "least_change_taken_as_resolved": "45%"}, "Tauc gap": {"bar": "missed, with an error in a change of 23%, against a bar of 9% and 39% for predicting no change", "least_change_taken_as_resolved": "26%"}, "mean bond length": {"bar": "missed, with an error in a change of 2.7% among films, against a bar of 2% and 22% for predicting no change", "least_change_taken_as_resolved": "4%"}, "mean coordination number": {"bar": "missed, with an error in a change of 13% (15% among films), against a bar of 10% and 69% for predicting no change", "least_change_taken_as_resolved": "17%"}}}, "atoms_in_the_cell": {"Al": 6, "O": 65, "Si": 22, "Ti": 6}, "density_g_per_cm3": 2.588, "youngs_modulus_gpa": 84.293, "mean_coordination": 4.118, "mean_bond_length_angstrom": 1.686, "formation_energy_ev_per_atom": -3.041, "static_dielectric_constant": 5.715, "refractive_index": 1.625, "tauc_gap_ev": 4.701, "bulk_modulus_gpa": 50.608, "shear_modulus_gpa": 34.479, "electronic_dielectric_constant": 2.586, "hse06_gap_between_levels_at_gamma_ev": 4.546, "failures": [], "structure_from_the_learned_potential": {"cubic_cell_side_angstrom": 11.075, "positions_angstrom": {"Al": [[10.972, 5.878, 8.092], [2.114, 2.905, 4.479], [10.203, 10.627, 8.868], [5.021, 9.144, 8.099], [0.507, 8.844, 1.444], [1.898, 10.575, 7.49]], "O": [[8.922, 9.871, 9.722], [1.049, 1.056, 7.066], [6.298, 9.692, 9.15], [2.57, 7.999, 9.898], [4.246, 6.012, 10.684], [2.778, 5.747, 8.505], [6.113, 2.986, 7.895], [1.065, 7.897, 4.487], [10.537, 1.715, 2.636], [0.839, 9.941, 8.785], [7.775, 7.54, 9.445], [2.499, 3.412, 7.209], [7.222, 8.225, 3.086], [3.644, 10.859, 10.925], [9.544, 7.98, 4.342], [1.877, 3.069, 2.748], [9.03, 3.463, 9.759], [6.192, 6.69, 1.271], [7.595, 9.799, 5.139], [3.545, 10.384, 8.314], [3.088, 1.503, 4.805], [0.732, 5.471, 6.594], [3.035, 7.125, 6.028], [1.553, 0.986, 0.974], [5.43, 4.218, 1.217], [5.334, 9.388, 6.429], [7.496, 7.225, 5.612], [7.747, 1.314, 9.105], [8.947, 2.071, 5.682], [7.207, 9.0, 0.502], [4.735, 7.524, 8.563], [8.391, 0.356, 2.717], [4.868, 2.418, 3.18], [9.299, 6.142, 7.462], [10.646, 10.154, 2.057], [2.071, 9.626, 6.122], [0.33, 4.121, 8.819], [2.241, 9.14, 1.724], [6.547, 0.587, 6.863], [11.001, 7.391, 2.183], [8.027, 2.945, 2.845], [4.956, 8.923, 1.893], [10.367, 1.219, 9.475], [0.467, 7.428, 8.457], [8.828, 1.655, 0.501], [9.803, 10.872, 7.171], [0.422, 3.112, 5.167], [10.925, 5.625, 4.089], [6.414, 1.672, 1.277], [7.093, 5.266, 7.317], [3.686, 0.08, 2.54], [8.712, 4.898, 5.18], [3.888, 2.15, 0.821], [5.186, 1.11, 9.207], [3.491, 8.875, 4.074], [9.886, 5.76, 9.887], [10.445, 11.053, 4.516], [2.308, 4.655, 4.876], [2.542, 1.526, 9.283], [4.64, 4.881, 6.558], [0.198, 8.652, 10.852], [5.457, 0.169, 4.523], [6.779, 5.193, 10.256], [0.06, 3.748, 0.386], [6.473, 3.483, 5.364]], "Si": [[3.121, 0.743, 1.032], [3.556, 9.336, 2.55], [4.311, 1.07, 3.883], [3.589, 6.82, 9.415], [7.979, 8.345, 4.51], [6.417, 1.435, 8.227], [8.208, 5.954, 6.275], [10.415, 4.235, 10.139], [7.936, 1.652, 1.847], [0.658, 4.748, 5.156], [6.0, 4.111, 6.778], [8.967, 1.844, 9.987], [7.546, 9.117, 9.976], [10.019, 0.184, 2.957], [1.035, 8.417, 9.55], [5.196, 2.69, 1.606], [6.417, 8.234, 1.686], [6.251, 10.494, 5.757], [10.879, 7.234, 3.743], [2.411, 8.378, 5.209], [3.762, 0.473, 9.458], [5.631, 5.542, 0.294]], "Ti": [[8.075, 5.868, 9.187], [0.696, 2.481, 1.615], [10.386, 0.948, 6.006], [8.117, 3.258, 4.649], [2.932, 5.443, 6.695], [1.469, 2.55, 8.198]]}}, "structure_relaxed_by_dft": {"cubic_cell_side_angstrom": 11.056, "positions_angstrom": {"Al": [[10.964, 5.883, 8.083], [2.109, 2.894, 4.5], [10.195, 10.601, 8.869], [5.007, 9.116, 8.073], [0.505, 8.841, 1.427], [1.906, 10.581, 7.479]], "O": [[8.901, 9.871, 9.722], [1.027, 1.055, 7.044], [6.277, 9.668, 9.131], [2.566, 7.98, 9.892], [4.245, 5.986, 10.656], [2.743, 5.721, 8.502], [6.068, 2.992, 7.895], [1.059, 7.898, 4.482], [10.525, 1.714, 2.659], [0.855, 9.942, 8.77], [7.765, 7.534, 9.422], [2.505, 3.39, 7.154], [7.195, 8.222, 3.091], [3.624, 10.826, 10.905], [9.532, 7.986, 4.313], [1.904, 3.027, 2.759], [9.026, 3.467, 9.731], [6.179, 6.678, 1.271], [7.598, 9.795, 5.144], [3.549, 10.348, 8.292], [3.087, 1.492, 4.824], [0.736, 5.467, 6.584], [3.02, 7.129, 6.034], [1.525, 0.971, 0.965], [5.419, 4.202, 1.213], [5.323, 9.366, 6.406], [7.5, 7.213, 5.604], [7.733, 1.326, 9.08], [8.93, 2.051, 5.703], [7.191, 8.991, 0.506], [4.713, 7.494, 8.526], [8.37, 0.351, 2.715], [4.853, 2.416, 3.176], [9.295, 6.134, 7.456], [10.626, 10.143, 2.045], [2.064, 9.634, 6.111], [0.338, 4.107, 8.786], [2.227, 9.146, 1.713], [6.518, 0.598, 6.848], [11.002, 7.379, 2.16], [8.013, 2.945, 2.843], [4.942, 8.919, 1.885], [10.352, 1.22, 9.449], [0.475, 7.442, 8.418], [8.817, 1.664, 0.501], [9.77, 10.8, 7.171], [0.413, 3.119, 5.157], [10.908, 5.629, 4.074], [6.394, 1.652, 1.273], [7.096, 5.251, 7.311], [3.664, 0.084, 2.54], [8.728, 4.874, 5.19], [3.869, 2.135, 0.817], [5.18, 1.102, 9.214], [3.481, 8.87, 4.068], [9.9, 5.759, 9.866], [10.415, 10.999, 4.517], [2.309, 4.654, 4.864], [2.534, 1.5, 9.222], [4.633, 4.892, 6.554], [0.187, 8.656, 10.817], [5.457, 0.162, 4.497], [6.786, 5.168, 10.244], [0.078, 3.744, 0.388], [6.473, 3.47, 5.362]], "Si": [[3.097, 0.732, 1.03], [3.544, 9.326, 2.544], [4.301, 1.068, 3.883], [3.577, 6.794, 9.397], [7.969, 8.342, 4.503], [6.394, 1.442, 8.216], [8.21, 5.942, 6.27], [10.419, 4.228, 10.118], [7.916, 1.652, 1.846], [0.655, 4.753, 5.143], [5.989, 4.112, 6.769], [8.952, 1.847, 9.966], [7.527, 9.108, 9.965], [9.997, 0.181, 2.961], [1.042, 8.419, 9.523], [5.179, 2.677, 1.6], [6.4, 8.223, 1.687], [6.241, 10.479, 5.745], [10.864, 7.234, 3.722], [2.403, 8.379, 5.206], [3.758, 0.454, 9.44], [5.629, 5.524, 0.295]], "Ti": [[8.072, 5.859, 9.181], [0.703, 2.472, 1.629], [10.342, 0.904, 6.015], [8.119, 3.243, 4.651], [2.921, 5.443, 6.685], [1.464, 2.55, 8.157]]}}, "run_times": ["melt and quench on the learned potential PET-MAD-S 1.6, 3 runs (99 atoms): 3,464 to 3,537 s each on 4 vCPUs (Intel Xeon).", "r²SCAN+rVV10 relaxation in VASP, 6 runs (96 to 99 atoms): 254 to 1,454 s each on 16 vCPUs (AMD EPYC, Intel Xeon).", "r²SCAN response to a field in VASP, 4 runs (96 to 99 atoms): 727 to 1,681 s each on 16 vCPUs (AMD EPYC, Intel Xeon).", "r²SCAN response to a field in VASP (again, by damped steps, as the Born charges had missed their sum rule), 2 runs (99 atoms): 2,390 to 2,417 s each on 16 vCPUs (AMD EPYC).", "r²SCAN+rVV10 force constants in VASP, 4 runs (96 to 99 atoms): 540 to 867 s each on 16 vCPUs (AMD EPYC, Intel Xeon).", "r²SCAN+rVV10 elastic constants in VASP, 6 runs (96 to 99 atoms): 731 to 1,269 s each on 16 vCPUs (AMD EPYC, Intel Xeon).", "HSE06 levels in VASP, 4 runs (96 to 99 atoms): 133 to 171 s each on 16 vCPUs (AMD EPYC, Intel Xeon).", "r²SCAN optical spectrum in VASP, 4 runs (96 to 99 atoms): 249 to 746 s each on 16 vCPUs (AMD EPYC, Intel Xeon).", "melt and quench on the learned potential PET-MAD-S 1.6 (with VASP's single points, to correct its pressure), 3 runs (96 to 99 atoms): 3,889 to 7,212 s each on 4 vCPUs (AMD EPYC)."]}